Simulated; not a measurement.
{"formula": "BiGaO3", "space_group": "Pmc2_1", "property": "Bader charges", "method": {"name": "r²SCAN, with Bader's analysis of the density", "program": "our DFT code", "known_error": "In our tests on over 100 crystals, our DFT code's and VASP's mean charges of an element differed by 0.01 e in the median, and by about 0.3 e at most, in perchlorates, where our DFT code's match a calculation with all the electrons."}, "notes": ["A Bader charge is not an oxidation state: in a salt it's usually smaller, and in an alloy it also counts how the atoms share the space.", "Our own script averages the atoms' charges, and gives any maximum of the density on a bond between two like atoms of a non-metal or metalloid to those atoms.", "The values leave out spin–orbit coupling.", "The remaining notes are on the crystal's structure and ground state.", "With spin–orbit coupling a gap in r²SCAN is usually too narrow, so it needn't be nearer the real one than the gap without."], "caution": "The crystal's structure or ground state is in some doubt; see the notes after the results.", "structure": {"cell": {"a": 3.641, "b": 5.855, "c": 6.032}, "sites": [["Bi", "2a", 0, 0.1735, 0], ["Ga", "2b", 0.5, 0.3084, 0.4327], ["O", "2a", 0, 0.2294, 0.3598], ["O", "2b", 0.5, 0.0381, 0.6175], ["O", "2b", 0.5, 0.4377, 0.1147]], "relaxed_in": "r²SCAN", "starting_structure": "a calculated one from the Alexandria database"}, "values": {"mean_charges_e": {"Bi": 1.93, "Ga": 1.98, "O": -1.3}, "mean_basin_volumes_Å3": {"Bi": 18.4, "Ga": 7.8, "O": 12.7}}, "ground_state": {"method": "r²SCAN", "program": "our DFT code", "energy_above_hull_meV_per_atom": 42, "magnetic_order": "none"}, "notes_on_the_results": {"notes": ["The remaining notes are on the crystal's structure and ground state.", "Another structure of this formula, a measured one (COD 4002370) in space group Pcca, lies 26 meV per atom below the crystal.", "Without spin–orbit coupling, a wide gap in r²SCAN of an oxide of Bi is typically within about 10% of the measured edge of absorption."]}, "run_times": {"this_property": ["Our DFT code, r²SCAN single point with Bader charges (10 atoms, 300 k-points): 19 s on 4 vCPUs (AMD EPYC)."]}}